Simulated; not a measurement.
{"formula": "Ti4AuSnN2", "space_group": "P-6m2", "property": "Mössbauer parameters", "of": {"nucleus": "197Au"}, "method": {"name": "r²SCAN", "program": "dft", "known_error": "Those of linear gold(I) were 11 to 38% too small, and those of square-planar gold(III) up to 1.9 mm/s off, most of all where the measured one is near zero."}, "notes": ["Spin–orbit coupling is left out, which can move the gradients at and beside Au and Sn. In our tests it moved some heavy elements' by next to nothing, and Bi's in Bi₂Se₃ by over half.", "The line was fitted to shifts from −1.47 to +2.45 mm/s, so one outside that range may be further off."], "structure": {"cell": {"a": 3.073, "c": 13.502}, "sites": [["Ti", "2g", 0, 0, 0.329], ["Ti", "2h", "1/3", "2/3", 0.1629], ["Au", "1a", 0, 0, 0], ["Sn", "1d", "1/3", "2/3", 0.5], ["N", "2i", "2/3", "1/3", 0.244]], "relaxed_in": "r²SCAN", "starting_structure": "a calculated one from the Open Quantum Materials Database"}, "values": {"sites": {"Au": {"isomer_shift_mm_per_s": null, "quadrupole_splitting_mm_per_s": -3.63, "Vzz_1e21_V_per_m2": -34.2, "asymmetry": 0, "Vzz_axis": "along c"}}}, "ground_state": {"method": "r²SCAN", "program": "dft", "energy_above_hull_meV_per_atom": 25, "magnetic_order": "none"}, "notes_on_the_results": {"notes": ["The parameters are for atoms at rest. Velocities are for the γ ray of 77.3 keV. The splitting has the sign of eQVzz, for the ground level's tabulated quadrupole moment Q of +547 mb (Stone, IAEA, INDC(NDS)-0833, 2021).", "At Au the isomer shift comes out as +4.22 mm/s.", "By Löwdin's projections in the DFT code, Au's d orbitals hold 9.59 electrons, and dxy + dx²−y² − (dxz + dyz)/2 − dz² is +0.08, with z along the axis of Vzz. These counts move charge from anions to cations, so they compare only between sites with like neighbours, and to about 0.03 electron. A positive imbalance makes Vzz more positive, but uneven p orbitals, which aren't counted, often outweigh it.", "The isomer shift is against a source in Pt, from the density at the nucleus by a straight line that is fitted to the measured shifts of 12 sites. It misses those by nearly a fifth of their range, so the shift isn't given as a value."]}, "run_times": {"this_property": ["r²SCAN single point with electric field gradients (8 atoms, 4,374 k-points): 46 s on 4 vCPUs (Intel Xeon).", "r²SCAN single point with electric field gradients on a coarser k-mesh as a check (8 atoms, 2,205 k-points): 40 s on 4 vCPUs (Intel Xeon).", "r²SCAN single point (8 atoms, 1,024 k-points): 28 s on 4 vCPUs (AMD EPYC).", "Together these used 7.6 vCPU-minutes."]}}